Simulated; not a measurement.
{"formula": "CdFeCl14", "space_group": "P1", "property": "electric field gradients and quadrupole couplings", "method": {"name": "r²SCAN+rVV10", "program": "dft", "known_error": "In our tests on 74 crystals, none a known magnet or with a U, 83 quadrupole couplings lay typically 10% from the measured ones, but small ones can be far off, and in four salts with nearly degenerate d orbitals Fe's Mössbauer splittings were mostly 1.6 to 3 times too large."}, "notes": ["The gradients are for atoms at rest. Vzz is the tensor's principal value of largest size. A coupling is the size of eQVzz/h, for the isotope's tabulated quadrupole moment Q (Stone, IAEA, INDC(NDS)-0833, 2021). A site's number counts its element's sites in the structure's order.", "The gradients are those of the magnetic state, whose order, uneven filling of the orbitals or slight distortion can give a site a gradient or an asymmetry that the structure's symmetry forbids. Where it makes a site's atoms differ, the largest is given. An NQR line leaves out the hyperfine field of that order, which would split it.", "The remaining notes are on the crystal's structure and ground state.", "DFT overbinds the Cl₃⁻ ion. In our test of the free ion, Cl⁻ and Cl₂ bind by 1.07 eV in CCSD(T), but by 1.50 in r²SCAN and 1.29 in HSE06. So a crystal that holds it can seem more stable than it is, by about that difference for each ion. In our tests on three salts of Br₃⁻ and I₃⁻, which are measured from the solid halogens, r²SCAN and HSE06 differed by under 0.1 eV, against 0.6 to 0.7 for those of F₃⁻.", "Without a U, the gap in r²SCAN+rVV10 of a compound with moments on an open d shell can be several times too narrow.", "r²SCAN+rVV10 can choose the wrong magnetic order, or give one to a crystal that really has none."], "caution": "Some of these results are doubtful; see the notes after them.", "values": {"sites": {"Cd": {"Vzz_1e21_V_per_m2": 10.3, "asymmetry": 0.99}, "Fe": {"Vzz_1e21_V_per_m2": 4.54, "asymmetry": 0.76}, "Cl1": {"Vzz_1e21_V_per_m2": 51.2, "asymmetry": 0.1, "Vzz_axis": "towards a neighbouring Cl", "isotope": "35Cl", "quadrupole_coupling_size_MHz": 101, "highest_NQR_line_MHz": 50.7}, "Cl2": {"Vzz_1e21_V_per_m2": 51.8, "asymmetry": 0.07, "Vzz_axis": "towards a neighbouring Cl", "isotope": "35Cl", "quadrupole_coupling_size_MHz": 102, "highest_NQR_line_MHz": 51.2}, "Cl3": {"Vzz_1e21_V_per_m2": -9.37, "asymmetry": 0.44, "Vzz_axis": "at 90° to its shortest bond (to Fe)", "isotope": "35Cl", "quadrupole_coupling_size_MHz": 18.5, "highest_NQR_line_MHz": 9.56}, "Cl4": {"Vzz_1e21_V_per_m2": 8.0, "asymmetry": 0.54, "Vzz_axis": "towards a neighbouring Fe", "isotope": "35Cl", "quadrupole_coupling_size_MHz": 15.8, "highest_NQR_line_MHz": 8.27}, "Cl5": {"Vzz_1e21_V_per_m2": 8.25, "asymmetry": 0.34, "Vzz_axis": "towards a neighbouring Fe", "isotope": "35Cl", "quadrupole_coupling_size_MHz": 16.3, "highest_NQR_line_MHz": 8.3}, "Cl6": {"Vzz_1e21_V_per_m2": 37.8, "asymmetry": 0.46, "Vzz_axis": "towards a neighbouring Cl", "isotope": "35Cl", "quadrupole_coupling_size_MHz": 74.8, "highest_NQR_line_MHz": 38.7}, "Cl7": {"Vzz_1e21_V_per_m2": 54.1, "asymmetry": 0.04, "Vzz_axis": "towards a neighbouring Cl", "isotope": "35Cl", "quadrupole_coupling_size_MHz": 107, "highest_NQR_line_MHz": 53.4}, "Cl8": {"Vzz_1e21_V_per_m2": 52.4, "asymmetry": 0.32, "Vzz_axis": "towards a neighbouring Cl", "isotope": "35Cl", "quadrupole_coupling_size_MHz": 103, "highest_NQR_line_MHz": 52.6}, "Cl9": {"Vzz_1e21_V_per_m2": -11.4, "asymmetry": 0.74, "Vzz_axis": "at 88° to its shortest bond (to Cd)", "isotope": "35Cl", "quadrupole_coupling_size_MHz": 22.6, "highest_NQR_line_MHz": 12.3}, "Cl10": {"Vzz_1e21_V_per_m2": 51.8, "asymmetry": 0.36, "Vzz_axis": "towards a neighbouring Cl", "isotope": "35Cl", "quadrupole_coupling_size_MHz": 102, "highest_NQR_line_MHz": 52.3}, "Cl11": {"Vzz_1e21_V_per_m2": 41.3, "asymmetry": 0.52, "Vzz_axis": "towards a neighbouring Cl", "isotope": "35Cl", "quadrupole_coupling_size_MHz": 81.6, "highest_NQR_line_MHz": 42.6}, "Cl12": {"Vzz_1e21_V_per_m2": 54.0, "asymmetry": 0.08, "Vzz_axis": "towards a neighbouring Cl", "isotope": "35Cl", "quadrupole_coupling_size_MHz": 107, "highest_NQR_line_MHz": 53.4}, "Cl13": {"Vzz_1e21_V_per_m2": 8.92, "asymmetry": 0.95, "Vzz_axis": "at 18° to its shortest bond (to Cd)", "isotope": "35Cl", "quadrupole_coupling_size_MHz": 17.6, "highest_NQR_line_MHz": 10.0}, "Cl14": {"Vzz_1e21_V_per_m2": -8.85, "asymmetry": 0.53, "Vzz_axis": "at 89° to its shortest bond (to Fe)", "isotope": "35Cl", "quadrupole_coupling_size_MHz": 17.5, "highest_NQR_line_MHz": 9.15}}}, "structure": {"cell": {"a": 6.924, "b": 7.142, "c": 10.941, "alpha": 72.89, "beta": 75.07, "gamma": 62.04}, "sites": [["Cd", "1a", 0, 0, 0], ["Fe", "1a", 0.2567, 0.7554, 0.7411], ["Cl", "1a", 0.1128, 0.4737, 0.5349], ["Cl", "1a", 0.219, 0.1978, 0.101], ["Cl", "1a", 0.3764, 0.8927, 0.8511], ["Cl", "1a", 0.4328, 0.4043, 0.7737], ["Cl", "1a", 0.2722, 0.9141, 0.5403], ["Cl", "1a", 0.516, 0.5532, 0.3868], ["Cl", "1a", 0.5261, 1.0036, 0.1502], ["Cl", "1a", 0.6364, 0.4556, 0.2132], ["Cl", "1a", 0.7901, 0.3869, 0.9813], ["Cl", "1a", 0.819, 0.9577, 0.3892], ["Cl", "1a", 0.6863, 0.093, 0.5471], ["Cl", "1a", 0.8416, 0.4446, 0.6431], ["Cl", "1a", 0.9938, 0.7389, 0.2002], ["Cl", "1a", 0.9061, 0.855, 0.8374]], "relaxed_in": "r²SCAN+rVV10", "starting_structure": "a calculated one from the Alexandria database"}, "ground_state": {"method": "r²SCAN+rVV10", "program": "dft", "energy_above_hull_meV_per_atom": 96, "magnetic_order": "antiferromagnetic"}, "notes_on_the_results": {"notes": ["By Löwdin's projections, Cl12's p orbital along the axis of Vzz holds 1.07 electrons, and the two across it 1.97 each on average; Cl7's p orbital along the axis of Vzz holds 1.08 electrons, and the two across it 1.98 each on average; Cl8's p orbital along the axis of Vzz holds 1.08 electrons, and the two across it 1.91 each on average. These counts move charge from anions to cations, so they compare only between sites with like neighbours, and to about 0.03 electron. In our tests such counts followed large changes of a gradient, but not always those of about 10%.", "Where the asymmetry is near 1, Vzz's sign and axis say little.", "The remaining notes are on the crystal's structure and ground state.", "The crystal's relaxation moved far from the starting structure."]}, "run_times": {"this_property": ["r²SCAN+rVV10 single point with electric field gradients (32 atoms, 48 k-points, spin-polarised): 2.4 min on 16 vCPUs (Intel Xeon).", "r²SCAN+rVV10 single point (32 atoms, 48 k-points, spin-polarised): 5.2 min on 16 vCPUs (Intel Xeon).", "Together these used 2.0 vCPU-hours."]}}